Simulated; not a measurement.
{"material": "amorphous Al₀.₈Sc₀.₂O₁.₅ on Ge", "family": "amorphous insulators on silicon, germanium and other cubic channels", "design": {"channel": "Ge", "host": "Al", "guest": "Sc", "share": 0.2, "nitrogen": 0}, "what": "one cell of amorphous Al₀.₈Sc₀.₂O₁.₅", "formula": "Al40Sc10O75", "method": "Quenched from the melt with the learned potential PET-MAD, which also gave the vibrations, and relaxed with its cell in r²SCAN (our DFT code). The gap with vibrations is from one snapshot, so its difference from the gap at rest is noisy. A gap is at Γ. It passes over one filled level for every 20 anions, and up to as many empty ones that are spread over fewer than ten atoms. Our DFT code is version 0.2.0, and VASP is version 6.6.1, in our patched build r10. PET-MAD gives forces in two ways, as the gradient of its energy and by a quicker direct prediction, which needn't agree with it. This cell was quenched with the gradient, and the glasses in the method's own check against measurements with the direct forces. The optical permittivity is from r²SCAN in VASP.", "check_against_measurements": {"summary": "This method failed its check, against internal photoemission from one group on 12 channels and photoemission from seven groups on silicon. Between channels, a change in the insulator's conduction edge over the channel's valence edge was 0.68 eV off (root mean square), where 0.5 was allowed and predicting no change gives 0.70. A change of insulator was 0.69 eV off for electrons, against 0.64, and 0.87 for holes, against 0.92. Without silica, both were about twice as far off as predicting no change. Against internal photoemission, the conduction edges of insulators other than silica lay 0.5 eV too low on silicon, on average, and 0.5 eV too high on germanium. Barriers for holes were 0.7 eV too high on average, and Al₂O₃'s and HfO₂'s on silicon 0.9 to 2.3 eV too high. Nine of the alloy channels weren't compared, SiGe among them. The channel's gap, which the barrier for electrons subtracts, is unchecked, as are the density, the permittivity and the bonds.", "properties": {}}, "caveats": ["By our own rule, a cell is partly crystallised if its cations' strongest Bragg peak is over half a perfect crystal's. Glassy ones have 0.15 to 0.4 of it, and some lie between.", "The hybrid's gaps of these glasses can miss those of real films by about 2 eV either way. Silica's is 9.9 eV against a measured 8.9 (Afanas'ev and Stesmans, 2000)."], "quench_ps": 13.8, "partly_crystallised": false, "density_g_cm3": 3.193, "optical_permittivity_zz": 3.017, "gap_ev": {"r2scan": 4.608, "hse06": 5.716, "dielectric_dependent_pbe0": 7.278, "dielectric_dependent_pbe0_with_vibrations": 6.893}, "cations": {"Al": {"anions_around": 4.525, "median_bond_angstrom": 1.802}, "Sc": {"anions_around": 6.0, "median_bond_angstrom": 2.109}}, "largest_force_left_ev_angstrom": 0.032, "structure_from_learned_potential": {"lattice_angstrom": [[11.208, 0.0, 0.0], [0.0, 11.208, 0.0], [0.0, 0.0, 11.208]], "sites_fractional": [["Sc", 0.4889, 0.4871, 0.9348], ["O", 0.8604, 0.0149, 0.7015], ["O", 0.2603, 0.919, 0.9197], ["O", 0.0742, 0.911, 0.3089], ["O", 0.6403, 0.9688, 0.8256], ["O", 0.1914, 0.2634, 0.4673], ["O", 0.8712, 0.7658, 0.5981], ["Al", 0.9076, 0.4777, 0.6336], ["O", 0.2984, 0.8083, 0.4855], ["O", 0.8917, 0.7955, 0.1632], ["O", 0.1159, 0.1392, 0.6784], ["O", 0.6689, 0.4831, 0.3627], ["O", 0.0634, 0.0337, 0.8726], ["O", 0.3276, 0.4906, 0.5701], ["Al", 0.4468, 0.8468, 0.5217], ["O", 0.0015, 0.4616, 0.2916], ["Al", 0.9065, 0.7715, 0.0043], ["Al", 0.1395, 0.164, 0.8344], ["Sc", 0.6609, 0.3632, 0.6969], ["Sc", 0.696, 0.2759, 0.9917], ["O", 0.5715, 0.3149, 0.8694], ["Al", 0.816, 0.7416, 0.4504], ["Al", 0.2478, 0.7901, 0.8033], ["Al", 0.1112, 0.9548, 0.0009], ["Al", 0.3043, 0.6549, 0.5443], ["Sc", 0.3752, 0.7859, 0.0133], ["Al", 0.497, 0.9658, 0.759], ["O", 0.8541, 0.3011, 0.2665], ["O", 0.2753, 0.1975, 0.9094], ["Al", 0.6347, 0.5043, 0.2021], ["Al", 0.7534, 0.6742, 0.666], ["Al", 0.3522, 0.0536, 0.9747], ["O", 0.7474, 0.8214, 0.3362], ["O", 0.4837, 0.9773, 0.6018], ["Sc", 0.5496, 0.1442, 0.5382], ["Sc", 0.0361, 0.9756, 0.7], ["Al", 0.8411, 0.4567, 0.332], ["O", 0.6933, 0.0132, 0.4897], ["O", 0.1283, 0.5161, 0.8567], ["O", 0.0636, 0.8014, 0.0062], ["Al", 0.421, 0.2431, 0.8249], ["O", 0.2587, 0.6594, 0.7002], ["Al", 0.1415, 0.5444, 0.7074], ["O", 0.3517, 0.3949, 0.8221], ["Sc", 0.6436, 0.8192, 0.9394], ["O", 0.8303, 0.9111, 0.9467], ["Al", 0.0126, 0.7732, 0.2594], ["O", 0.1101, 0.4188, 0.6096], ["O", 0.464, 0.2695, 0.6712], ["O", 0.4149, 0.8276, 0.7784], ["Al", 0.1842, 0.9127, 0.4355], ["Al", 0.4243, 0.4257, 0.6728], ["O", 0.2723, 0.0356, 0.4131], ["Al", 0.8101, 0.5388, 0.0254], ["Al", 0.0366, 0.7414, 0.6082], ["O", 0.9796, 0.0125, 0.0982], ["O", 0.6869, 0.1911, 0.6498], ["O", 0.1341, 0.6795, 0.2585], ["O", 0.8127, 0.1808, 0.8778], ["Al", 0.7348, 0.7556, 0.1837], ["O", 0.8857, 0.4571, 0.4833], ["O", 0.0696, 0.8908, 0.5411], ["Al", 0.5667, 0.3489, 0.3934], ["Al", 0.7859, 0.0284, 0.841], ["O", 0.0983, 0.8134, 0.7468], ["O", 0.7053, 0.1103, 0.0662], ["O", 0.9435, 0.6185, 0.975], ["O", 0.5576, 0.4324, 0.5475], ["Al", 0.9942, 0.034, 0.2532], ["Al", 0.2193, 0.4126, 0.4916], ["O", 0.7673, 0.5206, 0.6983], ["O", 0.3683, 0.7187, 0.1778], ["O", 0.6047, 0.6646, 0.2122], ["O", 0.9415, 0.6851, 0.3753], ["O", 0.4718, 0.9421, 0.029], ["Al", 0.4785, 0.7207, 0.2879], ["O", 0.6935, 0.6672, 0.5169], ["O", 0.4667, 0.167, 0.0677], ["Al", 0.3044, 0.1831, 0.3923], ["O", 0.253, 0.6939, 0.9301], ["Al", 0.5036, 0.6887, 0.7563], ["O", 0.5712, 0.048, 0.2733], ["O", 0.5043, 0.6812, 0.9327], ["Al", 0.0765, 0.5802, 0.3712], ["O", 0.4427, 0.2467, 0.4329], ["O", 0.4441, 0.6049, 0.3865], ["O", 0.5196, 0.5276, 0.7536], ["Sc", 0.0358, 0.2533, 0.572], ["O", 0.9017, 0.3312, 0.6971], ["Al", 0.0102, 0.3203, 0.2266], ["O", 0.471, 0.6981, 0.5907], ["O", 0.2142, 0.488, 0.3578], ["Al", 0.9126, 0.3026, 0.8523], ["O", 0.6812, 0.8956, 0.1216], ["O", 0.6714, 0.2365, 0.4169], ["Al", 0.7907, 0.0915, 0.5842], ["O", 0.0656, 0.1706, 0.2751], ["O", 0.0631, 0.2896, 0.8749], ["O", 0.9946, 0.6017, 0.6827], ["O", 0.1599, 0.532, 0.0758], ["O", 0.6383, 0.4681, 0.0428], ["O", 0.1359, 0.6448, 0.51], ["O", 0.5334, 0.372, 0.2361], ["O", 0.219, 0.049, 0.0861], ["Al", 0.5707, 0.5775, 0.4797], ["Al", 0.1063, 0.6336, 0.9675], ["O", 0.656, 0.7404, 0.7655], ["Al", 0.6453, 0.9425, 0.3571], ["Al", 0.8144, 0.9964, 0.1034], ["O", 0.8367, 0.0496, 0.2684], ["Al", 0.5666, 0.041, 0.1192], ["O", 0.8345, 0.3951, 0.9541], ["O", 0.7501, 0.6972, 0.0215], ["O", 0.434, 0.0842, 0.8328], ["Sc", 0.2663, 0.5656, 0.2032], ["O", 0.7983, 0.5304, 0.1884], ["O", 0.898, 0.1583, 0.4875], ["Sc", 0.2005, 0.3918, 0.9612], ["Al", 0.8025, 0.1806, 0.3556], ["Al", 0.1815, 0.1777, 0.1626], ["O", 0.3704, 0.4168, 0.066], ["O", 0.3062, 0.2323, 0.2396], ["Al", 0.424, 0.2939, 0.1528], ["O", 0.1081, 0.3029, 0.1047], ["O", 0.5191, 0.8419, 0.3825]]}, "structure_after_r2scan": {"lattice_angstrom": [[11.108, -0.256, -0.107], [-0.256, 11.013, -0.135], [-0.107, -0.135, 11.61]], "sites_fractional": [["Sc", 0.4848, 0.4915, 0.9404], ["O", 0.8575, 0.0189, 0.6948], ["O", 0.2631, 0.9259, 0.918], ["O", 0.0584, 0.8997, 0.3189], ["O", 0.6403, 0.9683, 0.8205], ["O", 0.2, 0.2624, 0.4732], ["O", 0.8652, 0.739, 0.5858], ["Al", 0.9044, 0.4726, 0.6332], ["O", 0.294, 0.8117, 0.4881], ["O", 0.8999, 0.7779, 0.1628], ["O", 0.1132, 0.1484, 0.6868], ["O", 0.7087, 0.4725, 0.3425], ["O", 0.0582, 0.0305, 0.8705], ["O", 0.3621, 0.5161, 0.5577], ["Al", 0.449, 0.8514, 0.5112], ["O", 0.0141, 0.4615, 0.2783], ["Al", 0.906, 0.7739, 0.0062], ["Al", 0.1329, 0.169, 0.839], ["Sc", 0.6074, 0.3648, 0.6767], ["Sc", 0.6845, 0.2746, 0.9733], ["O", 0.5559, 0.3221, 0.8625], ["Al", 0.794, 0.7114, 0.4438], ["Al", 0.2511, 0.7979, 0.8098], ["Al", 0.1138, 0.9595, 0.995], ["Al", 0.288, 0.6688, 0.562], ["Sc", 0.3727, 0.7885, 0.0235], ["Al", 0.4986, 0.9773, 0.7498], ["O", 0.8655, 0.2956, 0.2609], ["O", 0.2749, 0.1963, 0.9087], ["Al", 0.6434, 0.4976, 0.1962], ["Al", 0.7361, 0.6636, 0.6556], ["Al", 0.3596, 0.0599, 0.9698], ["O", 0.7543, 0.8055, 0.3307], ["O", 0.4879, 0.9815, 0.5963], ["Sc", 0.5589, 0.1235, 0.4907], ["Sc", 0.0375, 0.9801, 0.6953], ["Al", 0.8568, 0.4665, 0.2929], ["O", 0.7068, 0.0087, 0.4773], ["O", 0.1169, 0.5147, 0.8752], ["O", 0.0645, 0.8063, 0.0035], ["Al", 0.406, 0.2519, 0.8221], ["O", 0.2652, 0.6484, 0.715], ["Al", 0.1365, 0.542, 0.7338], ["O", 0.3347, 0.4101, 0.851], ["Sc", 0.6414, 0.8243, 0.9372], ["O", 0.828, 0.915, 0.945], ["Al", 0.9992, 0.7507, 0.2765], ["O", 0.1903, 0.4176, 0.6495], ["O", 0.4229, 0.3041, 0.6772], ["O", 0.4141, 0.8362, 0.7763], ["Al", 0.1755, 0.9073, 0.4367], ["Al", 0.3598, 0.4499, 0.7043], ["O", 0.2691, 0.0314, 0.4074], ["Al", 0.8051, 0.5398, 0.0105], ["Al", 0.0305, 0.7364, 0.614], ["O", 0.9776, 0.0126, 0.1006], ["O", 0.6682, 0.1944, 0.6284], ["O", 0.13, 0.6771, 0.299], ["O", 0.8067, 0.1806, 0.8694], ["Al", 0.7395, 0.749, 0.1747], ["O", 0.9763, 0.4399, 0.5003], ["O", 0.0641, 0.8888, 0.5438], ["Al", 0.5893, 0.356, 0.3861], ["Al", 0.7906, 0.025, 0.8331], ["O", 0.1071, 0.8156, 0.74], ["O", 0.7049, 0.1185, 0.0682], ["O", 0.9407, 0.6215, 0.9705], ["O", 0.5708, 0.4324, 0.5214], ["Al", 0.9914, 0.0209, 0.2528], ["Al", 0.2522, 0.4101, 0.5013], ["O", 0.7579, 0.5064, 0.6738], ["O", 0.3698, 0.7257, 0.1829], ["O", 0.6071, 0.6565, 0.2027], ["O", 0.916, 0.6429, 0.3714], ["O", 0.4782, 0.9473, 0.0267], ["Al", 0.489, 0.7166, 0.2833], ["O", 0.6638, 0.6599, 0.5153], ["O", 0.4682, 0.1715, 0.0711], ["Al", 0.3053, 0.1823, 0.3913], ["O", 0.2506, 0.7003, 0.9294], ["Al", 0.4957, 0.6966, 0.757], ["O", 0.5755, 0.0417, 0.2742], ["O", 0.4999, 0.6898, 0.9323], ["Al", 0.0682, 0.5535, 0.4031], ["O", 0.4503, 0.2439, 0.4285], ["O", 0.4426, 0.599, 0.3684], ["O", 0.4987, 0.5342, 0.7496], ["Sc", 0.0448, 0.2675, 0.5723], ["O", 0.9288, 0.334, 0.7], ["Al", 0.0213, 0.3115, 0.231], ["O", 0.4605, 0.7127, 0.5918], ["O", 0.2127, 0.4834, 0.3796], ["Al", 0.9111, 0.3065, 0.8486], ["O", 0.6898, 0.8936, 0.1242], ["O", 0.6807, 0.233, 0.402], ["Al", 0.7886, 0.1003, 0.5827], ["O", 0.0716, 0.1614, 0.276], ["O", 0.0562, 0.2862, 0.8954], ["O", 0.9963, 0.5939, 0.693], ["O", 0.1658, 0.5522, 0.0886], ["O", 0.6346, 0.4583, 0.0407], ["O", 0.1287, 0.6468, 0.5263], ["O", 0.5375, 0.3753, 0.2396], ["O", 0.2236, 0.0491, 0.0834], ["Al", 0.5149, 0.5794, 0.5028], ["Al", 0.1046, 0.6402, 0.9767], ["O", 0.6554, 0.7336, 0.7633], ["Al", 0.6658, 0.9371, 0.343], ["Al", 0.8127, 0.0069, 0.0973], ["O", 0.8345, 0.0438, 0.2699], ["Al", 0.5661, 0.05, 0.1245], ["O", 0.8226, 0.3999, 0.9342], ["O", 0.7462, 0.6982, 0.0135], ["O", 0.4381, 0.0935, 0.8291], ["Sc", 0.2571, 0.5787, 0.2333], ["O", 0.8066, 0.5324, 0.1635], ["O", 0.9015, 0.1678, 0.4914], ["Sc", 0.1972, 0.4004, 0.9817], ["Al", 0.8152, 0.1815, 0.3556], ["Al", 0.1858, 0.1715, 0.1667], ["O", 0.373, 0.4179, 0.0717], ["O", 0.3116, 0.231, 0.244], ["Al", 0.4246, 0.2991, 0.156], ["O", 0.1189, 0.3006, 0.1156], ["O", 0.5273, 0.8409, 0.3807]]}, "run_times": ["r²SCAN and HSE06 on the channel's crystal in our DFT code (8 atoms): 44 s on 16 vCPUs (Intel Xeon).", "melt and quench of the insulator on the channel with PET-MAD, 10 runs (254 atoms): 588 to 1,617 s each on 16 vCPUs (AMD EPYC, Intel Xeon).", "r²SCAN relaxation of the stack in our DFT code, 10 runs (254 atoms): 289 to 778 s each on 16 vCPUs (AMD EPYC, Intel Xeon).", "melt, quench and vibrations of the glass with PET-MAD, on its energy's gradient, 6 runs (125 atoms): 2,497 to 2,616 s each on 4 vCPUs (Intel Xeon).", "r²SCAN relaxation of the glass in our DFT code, 6 runs (125 atoms): 159 to 371 s each on 16 vCPUs (Intel Xeon).", "levels of the glass in our DFT code, once with HSE06 and twice with dielectric-dependent PBE0, 6 runs (125 atoms): 276 to 1,041 s each on 16 vCPUs (Intel Xeon)."]}